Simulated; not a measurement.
{"formula": "PtSb", "space_group": "P6_3/mmc", "property": "vacancy", "of": {"defect": "Sb vacancy", "charge": 0}, "method": {"name": "r²SCAN supercell, relaxed in a fixed cell", "program": "dft", "known_error": "In 25 pure metals the vacancy's energy was 0.3 eV from the measured one on average and up to 1.1 eV off; no alloy or metallic compound was checked, and of magnetic compounds only two oxides, whose O vacancies were 0.3 and 0.9 eV too high."}, "notes": ["It is in a supercell of 48 atoms that repeats every 10.0 Å.", "In the compound the chemical potential of Sb is at most its element's, and wherever it is lower, the vacancy costs less by as much.", "The values leave out spin–orbit coupling."], "caution": "Some of these results are doubtful; see the notes after them.", "values": {"formation_energy_with_its_atom_put_in_its_element_eV": 1.51, "the_same_with_no_atom_moved_eV": 1.83, "element_as": "rhombohedral Sb (space group R-3m)", "change_of_net_moment_muB": 0.0}, "structure": {"cell": {"a": 4.179, "c": 5.528}, "sites": [["Pt", "2a", 0, 0, 0], ["Sb", "2c", "1/3", "2/3", 0.25]], "relaxed_in": "r²SCAN", "starting_structure": "a measured one from the Crystallography Open Database"}, "ground_state": {"method": "r²SCAN", "program": "dft", "energy_above_hull_meV_per_atom": 12, "magnetic_order": "none"}, "notes_on_the_results": {"notes": ["The energy with no atom moved is rough, since it adds the gain by relaxing as found on the relaxation's coarser k-points.", "Relaxing moves the nearest atoms: 6 Pt by 0.02 Å outwards.", "The final run's finer k-points raised the vacancy's energy by 0.14 eV, which is included. A learned potential (PET-OMat) gave DFT its first guess. It also pushed the atoms around this vacancy to look for other minima, and the lowest that it reached in that way led DFT to a higher form. Also relaxed: the same site from a pushed guess, 0.16 eV higher (its largest move is Pt's 2.38 Å and its shortest new contact is Pt–Pt at 2.87 Å)."]}, "run_times": {"this_property": ["The learned potential PET-OMat, relaxations of a supercell with a vacancy (47 atoms, 1 defect position): 28 s on 16 vCPUs (Intel Xeon).", "r²SCAN relaxation in a fixed cell, 3 runs (3×3×3 k-mesh): from 60 s (47 atoms, 4 steps) to 3.5 min (47 atoms, 5 steps) on 16 vCPUs (Intel Xeon), summing to 5.8 min.", "r²SCAN single point, 7 runs (47 atoms): from 15 s (3×3×3 k-mesh) to 3.4 min (3×3×3 k-mesh, spin-polarised) on 16 vCPUs, summing to 13 min.", "r²SCAN single point, 2 runs (4 atoms): 5 s (324 k-points) and 51 s (2,100 k-points) on 4 vCPUs (Intel Xeon 6975P-C).", "Together these used 5.2 vCPU-hours.", "Its runs, timed or not, include those on the perfect crystal, but not any shared ones behind its element's energy."]}}